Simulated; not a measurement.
{"formula": "CsNO2", "space_group": "P3_121", "property": "point defect", "of": {"defect": "K on Cs's site"}, "method": {"name": "DD-RSH-CAM supercell at one k-point, with the atoms held where r²SCAN left them after a search in PBEsol, and corrected for its size", "program": "VASP 6.6.1, with our DFT code for the band gap and the permittivities, and pydefect 0.10.1 for the correction"}, "notes": ["Charges from +2 to −2 were calculated, in a supercell of 48 atoms whose images lie 9.9 Å apart. There, at one mean-value k-point, away from Γ, VASP relaxed 16 defect structures with PBEsol, and then, with r²SCAN, the best at each charge that the defect held. A relaxation stops, often at its first step in the second functional, once it is predicted to gain under 4 meV more in the first or 8 meV in the second, and that gain is counted. One that runs out of steps may have up to 50 meV left. The size correction (after Kumagai and Oba) uses a static permittivity of 6.1 to 6.8 by axis.", "An electron that might trap itself beside it wasn't sought. Only the nearest neighbours are listed, so longer bonds may be left out.", "In our tests on nine oxides of Zn, Cd or main-group metals, DD-RSH-CAM's gap was always wider than the measured one, by 0.7 eV on average. So this gap may be too wide, and levels may lie nearer one edge or both than is given.", "The remaining notes are on the crystal's structure and ground state.", "The gap in r²SCAN is typically 20 to 30% too narrow, by our tests."], "caution": "Some of these results are doubtful; see the notes after them.", "values": {"host_band_gap_eV": 7.7, "stable_charges": [1, 0], "transition_levels": [{"charges": "+1/0", "above_valence_band_eV": 2.08, "below_conduction_band_eV": 5.62}]}, "structure": {"cell": {"a": 5.934, "c": 7.889}, "sites": [["Cs", "3a", 0.303, 0, "1/3"], ["N", "3b", 0.3166, 0, "5/6"], ["O", "6c", 0.1087, 0.4847, 0.0524]], "relaxed_in": "r²SCAN", "starting_structure": "a calculated one from the Materials Project"}, "ground_state": {"method": "r²SCAN", "program": "our DFT code", "energy_above_hull_meV_per_atom": 0, "magnetic_order": "none"}, "notes_on_the_results": {"notes": ["VASP then ran DD-RSH-CAM on two of the defect's structures and on the perfect cell, with the atoms held. Those are the states that were stable in r²SCAN or might become so, and the hybrid hasn't tested any other charge. The valence-band top is the perfect cell's highest level, moved by r²SCAN's step from its k-point to the true top, and the gap of 7.7 eV is DD-RSH-CAM's by our DFT code. DD-RSH-CAM's share of exact exchange falls from 100% at short range to 41% at long range, which is the inverse of the crystal's electronic permittivity, and is half way between at 0.4 Å.", "As the Fermi level rises through the gap, the defect's charge goes from +1 to 0. (+1/0) lies 2.08 eV above the valence-band top and 5.62 eV below the conduction-band bottom. No negative state was found to be stable in the gap.", "Counting from the valence-band top, the study from r²SCAN's energies, in HSE06's gap of 4.3 eV, has (+1/0) at 1.45 eV. That puts (+1/0) 2.84 eV below HSE06's conduction-band bottom. That study's energy at a charge of +1 isn't plain r²SCAN's, whose self-interaction tends to spread a carrier. The trapped hole's energy is taken from its orbital, as calculated in the same structure without that carrier.", "At a charge of 0, it has 8 O at 2.83 to 3.51 Å and 4 N at 3.58 to 3.76 Å, where Cs had 8 O at 3.09 to 3.47 Å and 4 N at 3.45 to 3.76 Å. At a charge of +1, with one unpaired electron and 97% of the atoms' spin on one N and two O, it has 6 O at 2.74 to 3.05 Å and 4 N at 3.41 to 3.93 Å, where Cs had 8 O at 3.09 to 3.47 Å and 4 N at 3.45 to 3.76 Å (of which 2 O are now 3.61 to 3.95 Å away), and lies 0.4 Å off the site.", "At a charge of +1, DD-RSH-CAM leaves a force of 1.1 eV/Å, net of any in the perfect cell, on an atom, so that state might gain up to some tenths of an eV by relaxing. With self-interaction taken out, the study in r²SCAN traps a hole 1.45 eV from the valence-band top, at a charge of +1. Methods can differ by half an eV or more on such a carrier, even on one structure."], "on_the_method": {"known_error": "This sort of defect wasn't checked systematically, but donors' levels deeper than 0.1 eV were 0.4 eV from measured ones on average, and anion vacancies' 0.2 eV."}}, "run_times": {"this_property": ["Our DFT code, r²SCAN DFPT permittivity and Born charges with their ground state (12 atoms, 100 k-points, further k-points of its own for the field's response): 8 s on 16 vCPUs (AMD EPYC).", "Our DFT code, RPA@r²SCAN dielectric matrix at one q-point with its ground state (12 atoms, 4 k-points, 1,004 empty bands, 150 eV screening cutoff): 24 s on 16 vCPUs (Intel Xeon).", "Our DFT code, DD-RSH-CAM single point (12 atoms, 36 k-points): 32 s on 16 vCPUs (Intel Xeon).", "Our DFT code, DD-RSH-CAM's screened stand-in single point with band energies (12 atoms, 36 k-points, bands at 3 k-points): 81 s on 16 vCPUs (Intel Xeon).", "Our DFT code, r²SCAN single point (12 atoms, 36 k-points): 9 s on 4 vCPUs (Intel Xeon).", "Our DFT code, HSE06 single point with band energies (12 atoms, 36 k-points, bands at 3 k-points): 27 s on 16 vCPUs (AMD EPYC).", "Our DFT code, r²SCAN single point with band energies (12 atoms, 100 k-points, bands at 4 k-points): 20 s on 4 vCPUs (Intel Xeon).", "Our DFT code, r²SCAN DFPT Γ-point phonons, permittivity and Born charges with their ground state (12 atoms, 100 k-points, further k-points of its own for the field's response): 17 s on 16 vCPUs (AMD EPYC).", "pydefect, finite-size charge corrections, 21 runs: 2 to 3 s each on 4 vCPUs, summing to 49 s.", "Its runs, timed or not, include those on the perfect crystal, and the semilocal search for the defect's structures."]}}